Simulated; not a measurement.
{"formula": "TiNiSn", "space_group": "F-43m", "property": "Seebeck coefficient against doping and temperature", "of": {"carriers": "holes"}, "method": {"name": "Boltzmann equation at a constant relaxation time, on HSE06's bands with spin–orbit coupling, as our own script fitted them to its levels and r²SCAN's", "program": "The DFT code and BoltzTraP2 26.3.1", "known_error": "In our tests on 16 doped crystals with gaps under 1 eV in r²SCAN, it missed 66 measured coefficients by 20 μV/K in the median, and nine in ten by under 70."}, "notes": ["BoltzTraP2 interpolated the bands from 170 k-points that symmetry leaves distinct, and misses further points near the edges by about 2 meV.", "In an intermetallic compound of a transition metal, HSE06 can make the gap far too wide.", "The undoped values hang on the gap, and the coefficient above all on the assumption that electrons and holes have the same relaxation time. At 300 K they hold only for a perfect crystal, since a real one's defects can outnumber so few carriers. At 300 K the coefficient can be tens of μV/K off, since the sums count no state over 18 kT from the Fermi level.", "Each mass is that of one parabolic band with as many holes and the same conductivity or Seebeck coefficient. Those are of the holes alone, and count the undoped crystal's own among them.", "While one sign of carrier conducts, the coefficient depends on how the relaxation time changes with energy, and not on its length. The second set of values has scattering in proportion to the density of states, which in doped crystals missed measurements by more, nearly always falling short, and sometimes had the wrong sign.", "Doping only moves the Fermi level in the static crystal's bands, which is crude at 10²¹ per cm³. Phonon drag and polarons are left out, and whether the crystal can be so doped or so heated isn't calculated.", "The remaining notes are on the crystal's structure and ground state.", "In an intermetallic compound, boride, carbide or silicide of a transition metal, the gap in r²SCAN can be too wide as well as too narrow."], "caution": "Some of these results are doubtful; see the notes after them.", "structure": {"cell": {"a": 5.905}, "sites": [["Ti", "4a", 0, 0, 0], ["Ni", "4c", 0.25, 0.25, 0.25], ["Sn", "4b", 0.5, 0.5, 0.5]], "relaxed_in": "r²SCAN", "starting_structure": "a calculated one from the Materials Project"}, "values": {"net_doping_per_cm3": [1e+18, 1e+19, 1e+20, 1e+21], "seebeck_coefficient_microvolt_per_K": {"300 K": [664, 466, 268, 88], "600 K": [187, 520, 339, 149], "900 K": [-90, 105, 366, 191]}, "seebeck_coefficient_with_scattering_by_density_of_states_microvolt_per_K": {"300 K": [637, 439, 244, 69], "600 K": [-176, 460, 308, 119], "900 K": [-265, -138, 302, 153]}, "conductivity_over_relaxation_time_1e18_per_ohm_m_s": {"300 K": [0.022, 0.22, 2.2, 24], "600 K": [0.052, 0.24, 2.3, 24], "900 K": [0.63, 0.62, 2.4, 23]}, "undoped_seebeck_coefficient_microvolt_per_K": {"300 K": -385, "600 K": -174, "900 K": -111}, "undoped_seebeck_coefficient_with_scattering_by_density_of_states_microvolt_per_K": {"300 K": -833, "600 K": -412, "900 K": -274}, "undoped_conductivity_over_relaxation_time_1e18_per_ohm_m_s": {"300 K": 6e-05, "600 K": 0.053, "900 K": 0.64}, "undoped_carriers_of_each_sign_per_cm3": {"300 K": 870000000000000.0, "600 K": 7.8e+17, "900 K": 9.8e+18}, "fermi_level_below_the_valence_band_top_eV": {"300 K": [-0.14, -0.08, -0.01, 0.1], "600 K": [-0.3, -0.2, -0.08, 0.08], "900 K": [-0.34, -0.31, -0.16, 0.05]}, "conductivity_mass_in_electron_masses": {"300 K": [1.3, 1.3, 1.3, 1.2], "600 K": [1.2, 1.2, 1.2, 1.2], "900 K": [1.2, 1.2, 1.2, 1.2]}, "seebeck_mass_in_electron_masses": {"300 K": [3.7, 3.7, 3.7, 3.1], "600 K": [3.2, 3.2, 3.2, 3.0], "900 K": [3.1, 3.1, 3.1, 3.0]}, "highest_power_factor_over_relaxation_time_1e10_W_per_m_K2_s": {"300 K": 22, "600 K": 52, "900 K": 84}, "doping_at_that_power_factor_per_cm3": {"300 K": 4e+20, "600 K": 1e+21, "900 K": 1e+21}, "seebeck_coefficient_at_that_power_factor_microvolt_per_K": {"300 K": 150, "600 K": 149, "900 K": 191}, "gap_of_these_bands_eV": 0.6}, "ground_state": {"method": "r²SCAN", "program": "dft", "energy_above_hull_meV_per_atom": 0, "magnetic_order": "none"}, "notes_on_the_results": {"notes": ["The bands are r²SCAN's, corrected by a fit to HSE06's own levels at 58 k-points. Near the edges the fit misses a point that is left out of it by about 5 meV, on average.", "The bands have a gap of 0.60 eV, against a gap of 0.54 eV in r²SCAN with spin–orbit coupling.", "Within 0.3 eV of their top, the valence bands have maxima at Γ (one valley, shared by 2 bands) and at Γ (one valley, 0.02 eV lower).", "The undoped crystal's own electrons and holes change the coefficient by 10 μV/K or more up to 10¹⁹ per cm³ at 600 K and up to 10²⁰ at 900 K, and the second set's often at heavier doping and lower temperature too. Those values, of which some even have their sign reversed, hang on the gap, and on giving electrons and holes the same relaxation time.", "The highest power factor is sought among the dopings of 10¹⁷ to 10²¹ per cm³ that give the coefficient the carriers' own sign, and leave the Fermi level within 0.5 eV of the gap. At 600 and 900 K it is still rising at one of those limits.", "The remaining notes are on the crystal's structure and ground state.", "Learned potentials relaxed some other structures of this formula and put them higher, and DFT didn't calculate them, so one may still be lower."]}, "run_times": {"this_property": ["r²SCAN+SOC single point with band energies, 5 runs (3 atoms, 7×7×7 k-mesh): from 6 s (bands at 10 k-points) to 29 s (bands at 65 k-points) on 4 vCPUs, summing to 63 s.", "Gaussian-process model of a hybrid's correction to the bands, 3 runs: 2 s each on 4 vCPUs (AMD EPYC), summing to 6 s.", "HSE06+SOC single point with band energies, 2 runs (3 atoms, 5×5×5 k-mesh, light settings): 31 s (bands at 20 k-points) and 41 s (bands at 28 k-points) on 16 vCPUs (Intel Xeon).", "BoltzTraP2, band interpolation and Boltzmann transport (3 atoms, 10 bands, 170 irreducible k-points): 16 s on 4 vCPUs (AMD EPYC).", "BoltzTraP2, band interpolation and search for valleys (3 atoms, 10 bands, 170 irreducible k-points): 8 s on 4 vCPUs (AMD EPYC).", "Together these used 25 vCPU-minutes."]}}